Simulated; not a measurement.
{"formula": "Mg2TiO4", "space_group": "Imma", "property": "electronic permittivity and Born charges", "method": {"name": "HSE06 perturbation theory, with the ions held, on the structure from r²SCAN", "program": "dft", "known_error": "In our tests of HSE06 on 19 crystals without moments, the electronic permittivity was typically 2% from the measured one, and at worst 35% too low."}, "notes": ["The indices and the reflectance, at normal incidence, hold well below the gap and above the vibrations, and the polarisability is by Clausius and Mossotti's relation. A single permittivity is a mean over directions, and the single index and the reflectance follow from the mean electronic permittivity. The principal indices are listed lowest first, and the birefringence is their spread.", "Tensors have x along a and y in the plane of a and b, and a Born tensor is that of the atom at its site's listed position, with a row for each direction of the field. An element's sites are numbered in the structure's order.", "The structure's stability wasn't tested in HSE06.", "The remaining notes are on the crystal's structure and ground state.", "In a wide-gap oxide of Ti, V, Nb, Ta, Mo or W, the gap in r²SCAN is typically 0 to 15% below the measured edge of absorption, by our tests."], "caution": "The crystal's structure or ground state is in some doubt; see the notes after the results.", "structure": {"cell": {"a": 5.932, "b": 5.97, "c": 8.461}, "sites": [["Mg", "4c", 0.25, 0.25, 0.25], ["Mg", "4e", 0, 0.25, 0.636], ["Ti", "4a", 0, 0, 0], ["O", "8h", 0, 0.0147, 0.2272], ["O", "8i", 0.2247, 0.25, 0.0021]], "relaxed_in": "r²SCAN", "starting_structure": "a calculated one from the Materials Project"}, "values": {"electronic_permittivity": 3.63, "refractive_index": 1.91, "principal_refractive_indices": [1.777, 1.936, 1.999], "birefringence": 0.223, "reflectance_below_the_gap": 0.097, "electronic_polarisability_Å3_per_formula_unit": 8.36, "electronic_permittivity_tensor": [[3.16, 0, 0], [0, 4.0, 0], [0, 0, 3.75]], "born_charges_e": [{"site": "Mg1", "mean": 1.93, "tensor": [[1.99, 0, 0.66], [0, 1.88, 0], [1.06, 0, 1.93]]}, {"site": "Mg2", "mean": 2.25, "tensor": [[2.48, 0, 0], [0, 1.89, 0], [0, 0, 2.37]]}, {"site": "Ti", "mean": 4.77, "tensor": [[3.03, 0, 0], [0, 6.3, 0.35], [0, 0.31, 4.97]]}, {"site": "O1", "mean": -2.14, "tensor": [[-1.52, 0, 0], [0, -1.8, -0.03], [0, -0.02, -3.08]]}, {"site": "O2", "mean": -2.34, "tensor": [[-2.23, 0, 0.05], [0, -3.23, 0], [0.03, 0, -1.55]]}]}, "measured": ["Measured on Mg2TiO4 (cubic, Fd-3m): refractive index 1.959 (at 589 nm)."], "ground_state": {"method": "r²SCAN", "program": "dft", "energy_above_hull_meV_per_atom": 26, "magnetic_order": "none"}, "notes_on_the_results": {"notes": ["The remaining notes are on the crystal's structure and ground state.", "Another structure of this formula, one from the Materials Project in space group P4_122, lies 21 meV per atom below the crystal."]}, "run_times": {"this_property": ["HSE06 single point (14 atoms, 16 k-points): 8 s on 16 vCPUs (AMD EPYC).", "HSE06 DFPT permittivity and Born charges with their ground state (14 atoms, 16 k-points, further k-points of its own for the field's response): 32 s on 16 vCPUs (AMD EPYC).", "Together these used 11 vCPU-minutes."]}}